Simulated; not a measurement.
{"formula": "RbGe3NbO9", "space_group": "P-6c2", "property": "Pockels effect", "method": {"name": "r²SCAN perturbation theory for χ⁽²⁾, the Raman tensors, the Born charges and the vibrations at Γ, in a clamped cell at 0 K and at low optical frequency", "program": "The DFT code, with our own scripts for combining those by Veithen, Gonze and Ghosez's formula", "known_error": "In our tests on ten bulk crystals with gaps over 1.5 eV in r²SCAN, a main entry was typically 16% from the measured one and 0.6 to 1.3 times it, but three or four times off against films of AlN and GaN, and other entries were rougher."}, "notes": ["r is in Voigt's notation, with x along a and z along c. Symmetry gives the entries that aren't listed, and all change sign in the inverted crystal.", "Each largest value is over all polarisations of the light and directions of the field. The field's sense, which isn't given, is the one that makes r positive, and its parts' signs follow that.", "A field E changes the refractive index n by −n³rE/2.", "The remaining notes are on the crystal's structure and ground state.", "In a wide-gap oxide of Ti, V, Nb, Ta, Mo or W, the gap in r²SCAN is typically 0 to 15% below the measured edge of absorption, by our tests."], "structure": {"cell": {"a": 7.072, "c": 10.218}, "sites": [["Rb", "2a", 0, 0, 0], ["Ge", "6k", 0.4539, 0.0442, 0.25], ["Nb", "2c", "1/3", "2/3", 0], ["O", "6k", 0.4031, 0.2641, 0.25], ["O", "12l", 0.1059, 0.4359, 0.1105]], "relaxed_in": "r²SCAN", "starting_structure": "a measured one from the Crystallography Open Database"}, "values": {"largest_r_pm_per_V": 0.89, "largest_n3r_pm_per_V": 4.67, "largest_n3r_over_the_permittivity_along_the_field_pm_per_V": 0.55, "of_the_largest_r": {"light_polarised": "along a", "field": "at θ = 90° from z and φ = 90° from x", "electrons_part_pm_per_V": 0.07, "ions_part_pm_per_V": 0.82, "clamped_permittivity_along_the_field": 8.52, "vibrations_that_give_most": [{"frequency_cm-1": 82, "part_pm_per_V": 0.36, "kinetic_energy": "84% on Rb"}, {"frequency_cm-1": 199, "part_pm_per_V": -0.26, "kinetic_energy": "50% on Ge and 49% on O"}, {"frequency_cm-1": 771, "part_pm_per_V": 0.26, "kinetic_energy": "89% on O and 11% on Ge"}]}, "r_pm_per_V": {"r22": -0.89}, "electrons_parts_pm_per_V": {"r22": -0.07}, "ions_parts_pm_per_V": {"r22": -0.82}, "refractive_indices_for_light_polarised": {"across c": 1.739, "along c": 1.839}}, "ground_state": {"method": "r²SCAN", "program": "dft", "energy_above_hull_meV_per_atom": 10, "magnetic_order": "none"}, "notes_on_the_results": {"notes": ["The electrons' response keeps r²SCAN's own gap, which is about 4.0 eV on its k-mesh, though a mesh can miss the band edges. The cell is clamped, as above its acoustic resonances, so the part that a piezoelectric strain adds is left out.", "The product n³r is largest for about the same light and field as r.", "The ratio of n³r to the clamped permittivity along the field is largest for about the same light and field as r."]}, "run_times": {"this_property": ["r²SCAN DFPT Raman tensors and χ⁽²⁾ with their ground state (28 atoms, 18 k-points, further k-points of its own for the field's response): 1.9 min on 16 vCPUs (AMD EPYC).", "r²SCAN DFPT Γ-point phonons, permittivity and Born charges with their ground state (28 atoms, 48 k-points, further k-points of its own for the field's response): 1.8 min on 16 vCPUs (AMD EPYC).", "Together these used 59 vCPU-minutes."]}}